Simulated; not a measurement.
{"formula": "TbAl2Si2", "space_group": "P-3m1", "property": "surface energy and work function", "of": {"face": "(1 0 -1 0)", "termination": "half a plane of Tb, with AlSi at 1.21 Å beneath it as cut"}, "method": {"name": "r²SCAN on a slab", "program": "our DFT code", "known_error": "In our r²SCAN tests, work functions were 0.2 eV too low on average and up to 0.7 (37 faces of 16 crystals), and five elements' mean surface energies within 21% of measurement; compounds' are untested."}, "notes": ["The surface stress is rough: in our test on one face of a metal, it went from 0.8 to 1.9 N/m with the mesh and the thickness.", "The cut leaves half of one plane on each side, and a face that ends in a whole plane can have very different values.", "The cut breaks 10.8 Tb–Al (3.38 Å), 10.8 Tb–Si (2.97 Å) and 7.2 Al–Si (2.49 Å) bonds per nm², besides 3.6 Al–Al (3.06 Å) contacts, for the two new faces together.", "The slab is bare and stoichiometric. A learned potential (PET-OMat) chose its cut and starting positions, from which r²SCAN relaxed it. A reconstruction may have been missed, and no other thickness was tried.", "The remaining notes are on the crystal's structure and ground state.", "Tb is calculated as trivalent, with its 4f electrons held in the core, so their moment and levels are left out. Its PAW file is pslibrary's, regenerated with an added f projector that was set by agreement with VASP."], "values": {"surface_energy_J_per_m2": 1.27, "work_function_eV": 3.09, "tensile_surface_stress_averaged_over_directions_N_per_m": 0.9, "outer_atoms_move_out_from_slab_middle_A": {"Tb": -0.28}}, "structure": {"cell": {"a": 4.178, "c": 6.629}, "sites": [["Tb", "1a", 0, 0, 0], ["Al", "2d", "1/3", "2/3", 0.3578], ["Si", "2d", "1/3", "2/3", 0.7382]], "relaxed_in": "r²SCAN", "starting_structure": "a measured one from the Crystallography Open Database", "slab": {"atoms": 40, "thickness_A": 14.5, "surface_cell": {"a": 7.84, "b": 7.84, "gamma": 64.4}}}, "ground_state": {"method": "r²SCAN", "program": "our DFT code", "energy_above_hull_meV_per_atom": 0, "magnetic_order_without_4f_moments": "none"}, "notes_on_the_results": {"notes": ["Another cut of this face gives 1.17 J/m², as the mean of its two sides."]}, "run_times": {"this_property": ["The learned potential PET-OMat, first guess at the structure, which DFT may not use (5 atoms): 9 s on 4 vCPUs (AMD EPYC).", "The learned potential PET-OMat, screening and relaxations of candidate slabs, 3 runs (at most 112 atoms): from 27 s (1 face) to 2.4 min (12 faces) on 16 vCPUs (AMD EPYC), summing to 3.5 min.", "Our DFT code, r²SCAN relaxation in a fixed cell, 4 runs (cell with vacuum): from 6 s (10 atoms, 81 k-points, 5 steps) to 39 s (40 atoms, 25 k-points, 5 steps) on 16 vCPUs, summing to 1.8 min.", "Our DFT code, r²SCAN single point, 4 runs: from 14 s (5 atoms, 1,690 k-points) to 52 s (5 atoms, 2,106 k-points) on 4 vCPUs (AMD EPYC), summing to 2.2 min.", "Our DFT code, r²SCAN single point, 4 runs: from 16 s (10 atoms, 882 k-points) to 45 s (40 atoms, 49 k-points, cell with vacuum) on 16 vCPUs (AMD EPYC), summing to 1.8 min.", "Together these used 2.0 vCPU-hours.", "These runs were for 4 cuts of its faces together."]}}